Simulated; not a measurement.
{"formula": "Na3InAs2", "space_group": "P2_1/c", "property": "spin–orbit splittings at the band edges", "method": {"name": "r²SCAN with spin–orbit coupling", "program": "dft", "known_error": "In our tests on 11 semiconductors with no atom heavier than tellurium, r²SCAN's split-off energies were typically 5% under the measured ones (in Carrier and Wei, arXiv:cond-mat/0403409), while its gaps are usually too narrow, and its spin splittings have had only one test against measurement (Sakano et al., arXiv:1205.3005)."}, "notes": ["The bands, and so the gap, were made self-consistent with spin–orbit coupling, with no atom moved.", "The crystal has an inversion, which with time reversal keeps every level twofold, so no band's spins are split."], "caution": "Some of these results are doubtful; see the notes after them.", "values": {"r²SCAN_gap_without_the_coupling_eV": 0.69, "r²SCAN_gap_with_the_coupling_eV": 0.63, "valence_top_at": "Γ", "conduction_bottom_at": "Γ", "valence_spin_splitting_meV": 0, "valence_spin_splitting_coefficient_α_eV_Å": 0, "conduction_spin_splitting_meV": 0, "conduction_spin_splitting_coefficient_α_eV_Å": 0}, "structure": {"cell": {"a": 9.678, "b": 7.517, "c": 15.691, "beta": 92.76}, "sites": [["Na", "4e", 0.0604, 0.0108, 0.3944], ["Na", "4e", 0.1171, 0.1524, 0.046], ["Na", "4e", 0.1783, 0.51, 0.3616], ["Na", "4e", 0.3123, 0.0303, 0.6485], ["Na", "4e", 0.373, 0.1519, 0.2966], ["Na", "4e", 0.4337, 0.5258, 0.6058], ["In", "4e", 0.1374, 0.6516, 0.7089], ["In", "4e", 0.3748, 0.6403, 0.9579], ["As", "4e", 0.093, 0.2117, 0.2255], ["As", "4e", 0.1513, 0.7372, 0.5397], ["As", "4e", 0.3722, 0.2215, 0.4767], ["As", "4e", 0.3776, 0.7406, 0.792]], "relaxed_in": "r²SCAN", "starting_structure": "a measured one from the Crystallography Open Database"}, "ground_state": {"method": "r²SCAN", "program": "dft", "energy_above_hull_meV_per_atom": 0, "magnetic_order": "none"}, "notes_on_the_results": {"notes": ["Without the coupling, the valence edge at Γ has three levels within 238 meV. With it, the second pair of levels there lies 136 meV lower than the first, and the third 287 meV lower. The closest fit to one threefold level has a split-off energy of 129 meV. That doesn't count as a value, since without the coupling another level lies only 67 meV beyond them, and may be among those pairs.", "Without the coupling, the conduction edge isn't a threefold level that lies clear of the other bands, so it gets no split-off energy.", "The remaining notes are on the crystal's structure and ground state.", "Learned potentials relaxed some other structures of this formula and put them higher, and DFT didn't calculate them, so one may still be lower.", "At its size, the gap in r²SCAN is typically 20 to 40% too narrow, by our tests, and can be under half the real one."]}, "run_times": {"this_property": ["r²SCAN+SOC single point with band energies (48 atoms, 18 k-points, with a search for the band edges over many further k-points): 2.0 min on 16 vCPUs (Intel Xeon)."]}}